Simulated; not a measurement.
{"material": "amorphous TeO₂", "defect": "Sr in place of Te", "method": "These results are calculated by density functional theory, in the hybrid HSE06 unless a key names another functional. The film is modelled by 6 periodic cells, with no surface, which were chosen from 8 for a low energy and a wide gap. First the learned potential PET-MAD-S 1.6 quenched them from the melt at about 50 K/ps, with springs to keep hot anions from pairing. r²SCAN then aged each by keeping whichever of over 100 local disturbances lowered it, and r²SCAN+rVV10 relaxed it to zero stress. Plain r²SCAN then relaxed its atoms once more. Each site is a random Te atom of a cell. The film only relaxes about the defect, and isn't melted or annealed with it, so an impurity that was there during growth may be bonded otherwise. Our plane-wave PAW DFT code relaxed each charge at fixed volume and spin, first in r²SCAN (500 eV) from distorted starts and from the neighbouring charges' structures, and then in HSE06 (450 eV) from the best of those, at Γ. Spin–orbit coupling and zero-point motion are left out. Charged cells have Kumagai and Oba's correction, and vertical levels that of Gake et al., both in our own code, with the film's dielectric constants from perturbation theory in r²SCAN, at Γ in one to three of its cells.", "known_error": "In our tests, mostly on vacancies, H and main-group guests in oxides and nitrides, a site's thermodynamic level in HSE06 moved by 0.05 eV in VASP at the same structures (root mean square), by 0.2 in a cell four times as large, and by 0.2 with 60% more starts, which moved a mean of six sites by 0.1. Most hardly moved, and a few by 1 eV or more. Those starts moved HSE06's vertical levels by 0.4 eV, and formation energies in both HSE06 and r²SCAN by 0.2, apart from two sites in Si₃N₄. Where we compared them, HSE06's gaps of such cells lay from about 1.5 eV under measured ones (SiO₂ and AlN) to about 1 over (Nb₂O₅), so whether a level near an edge is in a real film's gap isn't settled.", "check_against_measurements": "In HSE06, eleven vertical levels in amorphous oxides were 0.9 eV from measured absorption, photoemission and detrapping energies (root mean square), which misses our bar of 0.6, though an absorption also has the attraction that these leave out. The error in a change was 1.2 eV, against 2.1 for predicting none. HSE06's thermodynamic levels in two silicate glasses failed against redox potentials in melts: under 80% of pairs were in order, and changes were worse than predicting none. A melt compensates each charge and these cells don't, and the errors follow the defect's charge, by about 1 eV for each unit.", "definitions": "A level is the Fermi level at which two relaxed charges are equal in energy, whatever barrier lies between them. A vertical level keeps the atoms of its first charge, and has no attraction between electron and hole. Each method's edges are its own highest filled and lowest empty levels of the same cell with nothing added. They can be tail states, and they and the film's own traps can lie on the miscoordinated atoms that a fast quench leaves. U is the level at which a charge gains an electron less that at which it loses one. It is given only at sites where every carrier is on or beside the defect, and the spin on the Sr changes in both steps with no bond between anions made or broken, so its mean needn't be the difference of the mean levels. A carrier counts as spread if under about half of it lies in a sphere of 15 atoms' volume. So small a cell can't hold a shallow, hydrogen-like state. A state with no unpaired electron is spin-restricted. Each method has its own state of each charge, which is the lowest that it found, except that one with a spread carrier has to be 0.7 eV lower to count, and one with a carrier trapped elsewhere 0.5 eV. Charges that weren't tried can be lower, as the film itself can trap further carriers. A bond is any contact within 0.45 Å of the covalent radii's sum that no third atom bridges at over 80°. Formation energies have the Fermi level at the method's own valence edge, and exchange atoms with fcc Sr and trigonal Te. They leave out what the glass itself gained, where undoing the defect shows a gain. If the Sr held all the change, its formal valence would be the charge plus 4. An atom's spin or share is that in its Voronoi cell.", "charges_tried": ["0", "−1", "−2"], "site": "4 of 6", "place_angstrom": [1.85, 7.46, 9.15], "bonds_of_the_Te_that_was_there_in_r2scan": "O at 1.88, O at 1.93, O at 2.03, O at 2.16 Å", "the_host_cells_atoms_by_number_of_bonds_in_r2scan": {"O": {"1": 3, "2": 59, "3": 6}, "Te": {"3": 8, "4": 15, "5": 11}}, "structure_before_relaxing_made_from_the_r2scan_host": {"lattice_angstrom": [[12.537, -0.058, 0.458], [-0.056, 11.544, 0.26], [0.458, 0.265, 11.559]], "positions_angstrom": {"O1": [10.78, 6.25, 7.0], "O2": [3.38, 7.62, 10.24], "O3": [12.35, 3.47, 6.59], "O4": [8.45, 5.75, 5.36], "O5": [10.99, 3.39, 11.59], "O6": [0.16, 9.71, 6.45], "O7": [2.92, 10.2, 11.82], "O8": [7.01, 1.0, 10.24], "O9": [11.35, 1.76, 4.79], "O10": [3.28, 4.28, 3.96], "O11": [6.28, 2.68, 6.14], "O12": [9.64, 2.76, 2.69], "O13": [7.9, 2.53, 0.79], "O14": [8.27, 0.73, 6.98], "O15": [9.73, 3.59, 6.33], "O16": [2.31, -0.44, 7.22], "O17": [4.28, 2.74, 9.45], "O18": [11.48, 2.67, 8.94], "O19": [4.43, 6.4, 12.42], "O20": [1.34, 10.95, 2.54], "O21": [1.52, 6.46, 3.62], "O22": [1.85, 5.16, 6.07], "O23": [5.46, 1.57, 0.75], "O24": [4.84, 11.61, 3.21], "O25": [7.72, 4.66, 2.72], "O26": [6.37, 2.29, 3.36], "O27": [4.58, 11.33, 9.63], "O28": [5.67, 8.5, 7.51], "O29": [2.14, 4.3, 10.76], "O30": [10.29, 7.3, 3.62], "O31": [10.35, 7.36, 0.86], "O32": [10.05, 8.6, 7.93], "O33": [11.82, 0.86, 2.49], "O34": [3.6, 8.21, 2.86], "O35": [6.98, 10.05, 10.44], "O36": [2.9, 8.18, 7.57], "O37": [4.67, 8.63, 0.32], "O38": [9.63, 0.25, 1.19], "O39": [6.56, 9.25, 3.88], "O40": [3.01, 2.3, 0.75], "O41": [5.58, 5.67, 7.06], "O42": [5.93, 11.35, 5.8], "O43": [8.91, 8.07, 10.22], "O44": [6.93, 10.94, 1.59], "O45": [7.34, 8.33, 0.96], "O46": [5.19, 3.94, 1.49], "O47": [10.16, 10.73, 6.66], "O48": [1.02, 9.2, 9.26], "O49": [8.82, 2.9, 9.76], "O50": [11.47, 10.47, 4.43], "O51": [7.74, 7.01, 8.02], "O52": [1.34, 2.24, 2.89], "O53": [12.22, 9.39, 1.2], "O54": [3.96, 9.32, 5.34], "O55": [3.1, 5.12, 8.42], "O56": [9.08, 9.53, 2.62], "O57": [1.91, 1.06, 9.57], "O58": [4.04, 6.66, 5.15], "O59": [2.25, 2.69, 7.28], "O60": [9.95, 11.22, 9.35], "O61": [6.67, 5.86, 0.29], "O62": [8.89, 8.91, 5.25], "O63": [5.78, 4.79, 4.5], "O64": [1.53, 4.6, 1.81], "O65": [11.48, 7.15, 9.66], "O66": [12.71, 0.88, 6.87], "O67": [0.73, 7.44, 10.99], "O68": [10.93, 4.95, 2.21], "Te69": [3.86, 4.52, 10.01], "Te70": [11.04, 2.03, 6.73], "Te71": [0.45, 0.61, 3.63], "Te72": [7.11, 2.78, 10.92], "Te73": [6.55, 11.16, 3.78], "Te74": [8.9, 10.4, 8.1], "Te75": [4.1, 9.6, 7.18], "Te76": [10.44, 2.04, 10.33], "Te77": [5.58, 5.74, 1.83], "Te78": [5.58, 11.17, 11.2], "Te79": [6.41, 1.03, 6.96], "Te80": [9.97, 0.86, 2.95], "Te81": [11.49, 6.75, 2.25], "Te82": [1.1, 4.16, 7.5], "Te83": [0.91, 10.87, 0.69], "Te84": [8.3, 8.12, 3.68], "Te85": [2.99, 7.88, 0.73], "Te86": [4.61, 2.18, 2.3], "Te87": [9.21, 4.03, 1.27], "Te88": [3.28, 1.3, 8.41], "Te89": [4.22, 4.83, 5.76], "Te90": [11.85, 8.58, 10.97], "Te91": [7.32, 3.64, 4.33], "Te92": [8.41, 10.08, 0.89], "Te93": [2.71, 7.94, 4.46], "Te94": [1.26, 2.94, 0.89], "Te95": [0.41, 11.0, 7.84], "Te96": [10.24, 5.22, 5.53], "Te97": [9.75, 6.88, 8.78], "Te98": [1.41, 4.57, 3.79], "Te99": [6.65, 7.13, 6.54], "Te100": [11.05, 9.24, 5.81], "Te101": [7.05, 8.03, 10.84], "Sr102": [1.85, 7.46, 9.15]}}, "gap_in_hse06_ev": 3.91, "gap_in_r2scan_ev": 3.1, "levels": [{"charges": "0/−1", "above_valence_edge_in_hse06_ev": 2.36, "below_conduction_edge_in_hse06_ev": 1.55, "above_valence_edge_in_r2scan_ev": 1.72, "notes_on_hse06": ["Here a carrier lies mainly on the film's atoms beyond the defect's first neighbours at charge 0 and −1, in a trap that the film has anyway or that the defect made."]}, {"charges": "−1/−2", "above_valence_edge_in_hse06_ev": 0.95, "below_conduction_edge_in_hse06_ev": 2.96, "above_valence_edge_in_r2scan_ev": 0.62, "notes_on_hse06": ["Here a carrier lies mainly on the film's atoms beyond the defect's first neighbours at charge −1, in a trap that the film has anyway or that the defect made."]}, {"charges": "0/−2", "above_valence_edge_in_hse06_ev": 1.65, "below_conduction_edge_in_hse06_ev": 2.25, "above_valence_edge_in_r2scan_ev": 1.17, "notes_on_hse06": ["Here a carrier lies mainly on the film's atoms beyond the defect's first neighbours at charge 0, in a trap that the film has anyway or that the defect made."]}], "states_in_hse06": [{"charge": "0", "unpaired_electrons": 0, "carriers": "some trapped elsewhere in the film", "lowest_of_the_charges_tried_at_fermi_levels": "below 1.65 eV", "formation_energy_in_r2scan_ev": -4.23, "bonds_of_the_added_Sr": "O at 2.35, O at 2.39, O at 2.57, O at 2.60, O at 2.62, O at 2.68, O at 2.91 Å", "trapped_pairs": [{"what": "two holes, on a Te that five or six short bonds show to be hexavalent", "mainly_on": [{"atom": "Te90", "from_the_added_atom_angstrom": 3.2, "bonds": "O at 1.87, O at 1.89, O at 1.91, O at 1.95, O at 1.96, O at 1.99 Å"}]}], "other_minima": [{"uncorrected_energy_over_this_in_hse06_ev": 0.16, "unpaired_electrons": 0, "carriers": "on or beside the defect"}], "unpaired_electrons_tried_in_either_method": [0, 2], "starts": {"HSE06": 3, "r²SCAN": 27}, "largest_force_ev_per_angstrom": 0.029, "relaxed_positions_of_atoms_that_moved_over_0.15_angstrom": {"O1": [10.75, 6.36, 6.8], "O2": [3.59, 6.89, 10.46], "O4": [8.34, 5.68, 5.45], "O5": [11.16, 3.42, 11.58], "O6": [0.1, 9.76, 5.99], "O7": [2.14, 9.54, 10.87], "O8": [7.28, 1.0, 10.29], "O9": [10.63, 2.12, 4.87], "O10": [3.37, 4.08, 4.08], "O13": [8.12, 2.5, 0.68], "O14": [8.19, 0.75, 7.15], "O15": [9.71, 3.72, 6.77], "O16": [2.5, -0.17, 5.75], "O17": [4.29, 2.95, 9.15], "O18": [11.73, 2.58, 9.05], "O19": [4.35, 6.07, 12.82], "O20": [0.69, 10.5, 1.51], "O21": [1.42, 6.12, 3.64], "O22": [1.89, 4.89, 6.05], "O23": [5.67, 1.59, 0.67], "O24": [4.98, 11.62, 3.05], "O25": [7.55, 4.76, 2.79], "O27": [4.7, 11.81, 9.96], "O28": [5.02, 8.47, 7.53], "O29": [2.27, 4.4, 10.76], "O30": [10.1, 7.1, 3.53], "O31": [10.03, 6.85, 0.83], "O32": [10.15, 8.68, 7.7], "O33": [11.95, 1.19, 2.77], "O34": [3.38, 7.99, 2.85], "O36": [2.37, 9.31, 7.56], "O37": [4.77, 8.3, 0.39], "O38": [9.96, 0.15, 1.4], "O39": [6.59, 9.35, 3.74], "O40": [3.41, 2.55, 0.51], "O42": [6.09, 11.39, 5.66], "O43": [9.66, 8.26, 10.2], "O44": [7.18, 11.06, 1.53], "O45": [7.49, 8.45, 0.98], "O46": [5.45, 3.89, 1.51], "O47": [10.03, 10.81, 6.5], "O48": [-0.12, 9.32, 9.47], "O49": [9.03, 2.91, 9.71], "O50": [11.17, 10.62, 4.21], "O51": [7.56, 7.53, 8.02], "O52": [1.96, 1.33, 2.23], "O53": [11.24, 9.1, 0.72], "O54": [3.88, 9.15, 5.12], "O55": [2.91, 5.32, 8.39], "O57": [2.16, 1.38, 10.37], "O58": [3.94, 6.51, 5.23], "O59": [1.95, 2.56, 7.66], "O60": [10.15, 11.42, 9.21], "O61": [6.54, 6.02, 0.44], "O64": [1.66, 4.13, 1.92], "O65": [11.52, 6.78, 9.35], "O66": [12.6, 0.89, 6.14], "O67": [0.35, 7.11, 11.13], "O68": [11.16, 4.82, 2.23], "Te69": [3.88, 4.87, 9.92], "Te71": [0.79, -0.01, 2.81], "Te72": [7.35, 2.83, 10.86], "Te73": [6.68, 11.24, 3.64], "Te74": [9.0, 10.55, 8.12], "Te75": [3.89, 10.01, 6.78], "Te76": [10.59, 2.01, 10.35], "Te77": [5.74, 5.63, 2.1], "Te78": [5.86, 11.4, 11.41], "Te80": [10.14, 0.86, 3.31], "Te83": [0.19, 10.28, -0.45], "Te85": [3.1, 7.38, 0.68], "Te87": [9.49, 3.95, 1.3], "Te88": [3.27, 1.4, 8.91], "Te89": [4.21, 4.72, 5.89], "Te90": [11.42, 7.97, 10.89], "Te92": [8.79, 10.26, 0.98], "Te93": [2.62, 7.71, 4.47], "Te94": [1.56, 2.71, 0.61], "Te95": [0.86, 11.17, 6.98], "Te96": [10.09, 5.1, 5.55], "Te97": [9.76, 6.99, 8.45], "Te98": [1.5, 4.27, 3.84], "Te99": [6.31, 7.36, 6.68], "Te100": [10.84, 9.3, 5.6], "Te101": [6.95, 8.13, 11.09], "Sr102": [1.79, 7.6, 9.05]}}, {"charge": "−1", "unpaired_electrons": 1, "carriers": "some trapped elsewhere in the film", "formation_energy_in_r2scan_ev": -2.52, "correction_included_in_hse06_ev": 0.06, "bonds_of_the_added_Sr": "O at 2.35, O at 2.37, O at 2.55, O at 2.60, O at 2.65, O at 2.79, O at 2.93 Å", "atoms_with_most_spin": [{"atom": "Te90", "spin": 0.29, "from_the_added_atom_angstrom": 3.3, "bonds": "O at 1.88, O at 1.94, O at 1.97, O at 2.04, O at 2.11 Å"}, {"atom": "O48", "spin": 0.18, "from_the_added_atom_angstrom": 2.5, "bonds": "Te at 1.94, Te at 2.20, Sr at 2.55 Å"}, {"atom": "O31", "spin": 0.15, "from_the_added_atom_angstrom": 4.9, "bonds": "Te at 1.92, Te at 2.04 Å"}, {"atom": "O43", "spin": 0.13, "from_the_added_atom_angstrom": 5.2, "bonds": "Te at 2.01, Te at 2.06 Å"}], "other_minima": [{"uncorrected_energy_over_this_in_hse06_ev": 0.24, "unpaired_electrons": 1}], "unpaired_electrons_tried_in_either_method": [1], "starts": {"HSE06": 4, "r²SCAN": 16}, "largest_force_ev_per_angstrom": 0.023, "relaxed_positions_of_atoms_that_moved_over_0.15_angstrom": {"O1": [10.75, 6.41, 6.85], "O2": [3.45, 6.93, 10.42], "O5": [11.17, 3.4, 11.6], "O6": [0.08, 9.76, 6.11], "O7": [2.24, 9.48, 11.04], "O8": [7.27, 1.0, 10.27], "O9": [10.62, 2.1, 4.87], "O10": [3.38, 4.13, 4.03], "O13": [8.12, 2.48, 0.69], "O14": [8.16, 0.81, 7.1], "O15": [9.69, 3.76, 6.75], "O16": [2.48, -0.18, 5.84], "O17": [4.31, 2.99, 9.17], "O18": [11.7, 2.56, 9.05], "O19": [4.57, 6.15, 12.6], "O20": [1.03, 10.63, 1.7], "O21": [1.38, 6.13, 3.73], "O22": [1.9, 4.81, 6.04], "O23": [5.67, 1.56, 0.68], "O24": [4.99, 11.62, 3.08], "O27": [4.69, 11.77, 9.97], "O28": [4.96, 8.4, 7.55], "O29": [2.26, 4.43, 10.78], "O30": [10.17, 7.16, 3.68], "O31": [9.92, 7.04, 1.07], "O33": [11.95, 1.16, 2.76], "O34": [3.49, 7.88, 2.9], "O36": [2.34, 9.3, 7.66], "O37": [4.61, 8.48, 0.3], "O38": [9.96, 0.12, 1.4], "O40": [3.42, 2.59, 0.59], "O44": [7.21, 11.07, 1.54], "O45": [7.38, 8.49, 0.92], "O46": [5.55, 3.89, 1.48], "O47": [10.01, 10.81, 6.56], "O48": [-0.04, 9.45, 9.66], "O49": [9.02, 2.92, 9.72], "O50": [11.19, 10.59, 4.26], "O51": [7.46, 7.53, 8.0], "O52": [1.94, 1.58, 2.5], "O53": [11.52, 9.13, 1.06], "O54": [3.84, 9.17, 5.18], "O55": [2.84, 5.35, 8.39], "O57": [2.2, 1.45, 10.43], "O58": [3.92, 6.51, 5.32], "O59": [1.92, 2.54, 7.69], "O61": [6.81, 5.94, 0.36], "O64": [1.67, 4.28, 1.89], "O65": [11.26, 6.95, 9.49], "O66": [12.57, 0.89, 6.21], "O67": [0.15, 7.11, 11.2], "O68": [11.1, 4.86, 2.24], "Te69": [3.84, 4.99, 9.91], "Te70": [10.9, 2.11, 6.72], "Te71": [0.86, 0.14, 2.98], "Te72": [7.33, 2.82, 10.88], "Te75": [3.85, 9.99, 6.86], "Te77": [5.85, 5.68, 1.93], "Te78": [5.9, 11.31, 11.35], "Te80": [10.14, 0.84, 3.28], "Te83": [0.35, 10.3, -0.2], "Te85": [3.1, 7.47, 0.67], "Te86": [4.75, 2.23, 2.2], "Te87": [9.47, 3.96, 1.3], "Te88": [3.29, 1.45, 8.95], "Te89": [4.24, 4.69, 5.84], "Te90": [11.31, 8.17, 11.04], "Te92": [8.76, 10.2, 1.01], "Te93": [2.63, 7.71, 4.48], "Te94": [1.59, 2.79, 0.65], "Te95": [0.83, 11.2, 7.08], "Te97": [9.55, 6.96, 8.5], "Te98": [1.51, 4.27, 3.83], "Te99": [6.23, 7.34, 6.64], "Te100": [10.84, 9.32, 5.66], "Sr102": [1.6, 7.59, 9.1]}}, {"charge": "−2", "unpaired_electrons": 0, "lowest_of_the_charges_tried_at_fermi_levels": "above 1.65 eV", "formation_energy_in_r2scan_ev": -1.9, "correction_included_in_hse06_ev": 0.12, "bonds_of_the_added_Sr": "O at 2.35, O at 2.40, O at 2.50, O at 2.59, O at 2.63, O at 2.64 Å", "other_minima": [{"uncorrected_energy_over_this_in_hse06_ev": 0.26, "unpaired_electrons": 0}], "unpaired_electrons_tried_in_either_method": [0], "starts": {"HSE06": 3, "r²SCAN": 12}, "largest_force_ev_per_angstrom": 0.022, "relaxed_positions_of_atoms_that_moved_over_0.15_angstrom": {"O1": [10.81, 6.42, 6.84], "O2": [3.33, 7.0, 10.38], "O5": [11.16, 3.42, 11.6], "O6": [0.03, 9.77, 6.23], "O7": [2.53, 9.6, 11.31], "O8": [7.27, 0.98, 10.31], "O9": [10.69, 2.07, 4.87], "O10": [3.38, 4.18, 4.03], "O13": [8.13, 2.47, 0.69], "O14": [8.13, 0.84, 7.15], "O15": [9.67, 3.8, 6.7], "O16": [2.46, -0.2, 5.93], "O17": [4.31, 3.06, 9.2], "O18": [11.69, 2.58, 9.05], "O19": [4.57, 6.16, 12.45], "O20": [1.22, 10.73, 1.92], "O21": [1.41, 6.19, 3.75], "O22": [1.87, 4.83, 6.04], "O23": [5.67, 1.55, 0.71], "O24": [4.99, 11.66, 3.13], "O27": [4.66, 11.81, 9.99], "O28": [5.05, 8.41, 7.56], "O29": [2.27, 4.47, 10.8], "O30": [10.25, 7.19, 3.77], "O31": [9.93, 7.09, 1.2], "O32": [9.97, 8.71, 7.81], "O33": [11.92, 1.15, 2.7], "O34": [3.58, 7.85, 2.91], "O35": [6.87, 10.07, 10.27], "O36": [2.37, 9.18, 7.67], "O37": [4.59, 8.48, 0.3], "O38": [9.91, 0.1, 1.4], "O40": [3.41, 2.55, 0.64], "O44": [7.15, 11.03, 1.59], "O45": [7.34, 8.48, 0.86], "O46": [5.55, 3.89, 1.47], "O47": [9.95, 10.83, 6.54], "O48": [0.28, 9.51, 9.85], "O49": [9.0, 2.91, 9.72], "O50": [11.18, 10.62, 4.28], "O51": [7.51, 7.44, 7.97], "O52": [1.87, 1.77, 2.65], "O53": [11.77, 9.13, 1.26], "O54": [3.88, 9.2, 5.21], "O55": [2.82, 5.37, 8.38], "O57": [2.17, 1.53, 10.4], "O58": [3.9, 6.54, 5.37], "O59": [1.93, 2.57, 7.67], "O61": [6.81, 5.92, 0.3], "O64": [1.68, 4.37, 1.88], "O65": [11.34, 7.16, 9.47], "O66": [12.54, 0.9, 6.37], "O67": [0.09, 7.14, 11.23], "O68": [11.12, 4.84, 2.2], "Te69": [3.83, 5.08, 9.92], "Te70": [10.86, 2.12, 6.72], "Te71": [0.84, 0.27, 3.11], "Te72": [7.32, 2.8, 10.91], "Te75": [3.86, 9.95, 6.92], "Te77": [5.79, 5.71, 1.84], "Te78": [5.86, 11.29, 11.35], "Te80": [10.12, 0.83, 3.26], "Te82": [0.94, 4.12, 7.52], "Te83": [0.53, 10.3, -0.03], "Te84": [8.4, 7.92, 3.67], "Te85": [3.04, 7.54, 0.63], "Te86": [4.78, 2.22, 2.25], "Te87": [9.48, 3.99, 1.32], "Te88": [3.29, 1.52, 8.95], "Te90": [11.34, 8.39, 11.09], "Te92": [8.69, 10.17, 1.02], "Te93": [2.67, 7.75, 4.46], "Te94": [1.59, 2.85, 0.69], "Te95": [0.82, 11.19, 7.19], "Te97": [9.62, 7.0, 8.55], "Te98": [1.51, 4.33, 3.82], "Te99": [6.27, 7.32, 6.62], "Te100": [10.82, 9.34, 5.68], "Sr102": [1.43, 7.47, 8.97]}}]}